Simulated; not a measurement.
{"formula": "Mn2Sn(PO4)3", "space_group": "R-3c", "property": "relaxed structure and formation energy", "method": {"name": "r²SCAN+U (U = 1.7 eV on Mn)", "program": "dft", "known_error": "On oxides and halides with a U in our tests, it missed measured formation enthalpies by 0.03 eV per atom and volumes by 1% on average. Its competing phases and elements may have used any of our builds. Put on one zero, their energies agreed within 0.13 meV per atom in nine of ten, but about one magnetic run in fifty ended in another state."}, "notes": ["A learned potential took the relaxation's first steps, and DFT finished it. No distortion of lower symmetry was looked for, except any that an order of spins or orbitals brings, so the crystal may be unstable against one.", "The values with spin–orbit coupling rest on a further run, with no atom moved and the spins started along c. All the others leave it out.", "The hull is built from a list of measured and predicted phases of these elements, in the same method. Most of those were relaxed by a learned potential and then loosely by DFT, which in a few left the potential's cell as it was.", "The energies of the metals with a U, and of O₂, F₂ and Cl₂, each have a shift that is fitted to measured formation enthalpies.", "The states at the Fermi level are averaged over about 0.1 eV.", "A label such as O1 counts that element's sites, in the structure's order.", "The formation energy is relative to Mn's fitted energy, grey Sn, black P (measured enthalpies usually start from red P or else from white P, which lies higher) and O₂'s fitted energy.", "r²SCAN+U can choose the wrong magnetic order, or give one to a crystal that really has none."], "caution": "Some of these results are doubtful; see the notes after them.", "structure": {"cell": {"a": 8.71, "c": 20.425}, "sites": [["Mn", "12c", 0, 0, 0.1511], ["Sn", "6b", 0, 0, 0], ["P", "18e", 0.3027, 0, 0.25], ["O", "36f", 0.0012, 0.1716, 0.9277], ["O", "36f", 0.0107, 0.2147, 0.3116]], "relaxed_in": "r²SCAN+U (U = 1.7 eV on Mn)", "before_relaxation": {"source": "a calculated one from the Alexandria database", "space_group": "R-3c", "cell": {"a": 8.814, "c": 20.801}, "sites": [["Mn", "12c", 0, 0, 0.1514], ["Sn", "6b", 0, 0, 0], ["P", "18e", 0.3031, 0, 0.25], ["O", "36f", 0.0009, 0.1717, 0.9275], ["O", "36f", 0.0115, 0.2161, 0.311]]}}, "values": {"formation_energy_eV_per_atom": -2.234, "energy_above_hull_meV_per_atom": 112, "band_gap_eV": 0.0, "states_at_fermi_level_per_eV_per_atom": 0.16, "unenhanced_sommerfeld_coefficient_mJ_per_K2_per_mol_of_atoms": 0.37, "density_g_per_cm3": 3.81, "volume_Å3_per_atom": 12.43, "magnetic_order": "ferromagnetic", "kind_of_order_is_decided_in_this_method": false, "net_moment_μB_per_formula_unit": 9.0, "formation_energy_with_spin_orbit_eV_per_atom": -2.232, "band_gap_with_spin_orbit_eV": 0.0, "states_at_fermi_level_with_spin_orbit_per_eV_per_atom": 0.16, "dimensions_of_bonding": 3, "is_polar": false, "nearest_neighbours_Å": {"P–O": 1.5, "Mn–O": 1.98, "Sn–O": 2.1}, "neighbours": {"Mn": "6 O (3 at 1.98 and 3 at 2.19 Å) [MnO₆ octahedron, uneven bonds, angles 72 to 106°]", "Sn": "6 O at 2.10 Å [SnO₆ octahedron, angles 76 to 104°]", "P": "4 O (2 at 1.50 and 2 at 1.58 Å)", "O1": "1 P at 1.58 Å, 1 Sn at 2.10 Å and 1 Mn at 2.19 Å", "O2": "1 P at 1.50 Å and 1 Mn at 1.98 Å (P–O–Mn 145°)"}, "shortest_distances_of_other_pairs_Å": {"Mn–Sn": 3.09}, "lowest_mixture_of_other_formulas": [{"formula": "MnPO4", "space_group": "P2_1/c", "share_of_atoms": 0.333, "formation_energy_eV_per_atom": -2.34, "structure_is_by_analogy": true}, {"formula": "Mn2P2O7", "space_group": "C2/m", "share_of_atoms": 0.306, "formation_energy_eV_per_atom": -2.459}, {"formula": "SnP2O7", "space_group": "P-1", "share_of_atoms": 0.278, "formation_energy_eV_per_atom": -2.341, "structure_is_from": "the Materials Project"}, {"formula": "SnO2", "space_group": "P4_2/mnm", "share_of_atoms": 0.083, "formation_energy_eV_per_atom": -1.968, "structure_is_from": "the Materials Project"}], "energy_above_that_mixture_meV_per_atom": 112}, "notes_on_the_results": {"notes": ["Through its 6 O, Mn shares a face with 1 Sn, and corners with 6 P. Through its 6 O, Sn shares faces with 2 Mn, and corners with 6 P. Through its 4 O, P shares corners with 4 Mn and 2 Sn.", "No other structure of this formula was found to lie lower.", "A distortion to a lower symmetry strains the crystal by up to 1.4% and shifts atoms by up to 0.07 Å, which is averaged out in the structure that is given. Before that averaging, Mn has 6 O at 1.96 to 2.29 Å.", "Occupations of the d shells' natural orbitals, out of 1 for each spin, with U = 1.7 eV on Mn: Mn, majority 1.00 × 2, 0.99, 0.97, 0.74 and minority 0.13, 0.10, 0.05, 0.04 × 2.", "The electrons with a U may settle in several states, and this is the lowest that a search found in this cell.", "Its Fermi level lies about 0.3 eV below a gap of about 1.3 eV, with 2 holes between them for every 36 atoms.", "The crystal comes out as a metal with its U, which suits insulators: a U favours moments, and an order of charges or orbitals that would open a gap can be missed."]}, "run_times": {"relaxation_and_ground_state": ["The learned potential PET-OMat, first guess at the structure, which DFT may not use (36 atoms): 10 s on 4 vCPUs (AMD EPYC).", "r²SCAN+U single point, 6 runs (36 atoms, 3×3×3 k-mesh, spin-polarised): 29 s to 1.9 min each on 4 vCPUs (AMD EPYC), summing to 7.6 min.", "r²SCAN+U single point, 31 runs (spin-polarised): from 8 s (36 atoms, 16 k-points, light settings) to 2.5 min (72 atoms, 108 k-points) on 16 vCPUs (AMD EPYC), summing to 21 min.", "r²SCAN+U search for the lowest filling of the orbitals, 3 runs (36 atoms, spin-polarised, light settings): from 29 s (6 k-points) to 2.1 min (9 k-points) on 4 vCPUs (AMD EPYC), summing to 3.2 min.", "r²SCAN+U relaxation, 8 runs (spin-polarised): from 46 s (36 atoms, 108 k-points, 7 steps) to 4.3 min (72 atoms, 48 k-points, 10 steps) on 16 vCPUs (AMD EPYC), summing to 16 min.", "r²SCAN+U single point, 4 runs (spin-polarised, light settings): from 23 s (36 atoms, 4×4×4 k-mesh) to 55 s (72 atoms, 32 k-points) on 16 vCPUs (AMD EPYC), summing to 2.6 min.", "r²SCAN+U single point with band energies, 2 runs (36 atoms, 192 k-points, spin-polarised): 63 s (bands at 16 k-points) and 1.9 min (bands at 150 k-points) on 16 vCPUs (AMD EPYC).", "r²SCAN+U single point with density of states (36 atoms, 48 k-points, 384-point k-mesh for the density of states, spin-polarised): 81 s on 16 vCPUs (AMD EPYC).", "r²SCAN+U+SOC single point with density of states (36 atoms, 48 k-points, 384-point k-mesh for the density of states): 3.3 min on 16 vCPUs (AMD EPYC).", "Together these used 13 vCPU-hours."]}}